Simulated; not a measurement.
{"formula": "MnGa2S4", "space_group": "P-42m", "property": "altermagnetism and spin splitting", "method": {"name": "r²SCAN", "program": "dft", "known_error": "Its classing of a given order agreed with a second analysis for all 137 antiferromagnets in our tests, so it is as sure as the calculated order and structure."}, "notes": ["In the calculated order, spins are opposed in all of the Mn–Mn pairs at 5.19 Å and in none at 5.63 Å. The real crystal's pattern can be another.", "The remaining notes are on the crystal's structure and ground state.", "r²SCAN can choose the wrong magnetic order, or give one to a crystal that really has none."], "caution": "The crystal's structure or ground state is in some doubt; see the notes after the results.", "values": {"is_altermagnet": false, "largest_spin_moment_within_a_sphere_μB": 4.17}, "structure": {"cell": {"a": 5.189, "c": 5.627}, "sites": [["Mn", "1a", 0, 0, 0], ["Ga", "2f", 0.5, 0, 0.5], ["S", "4n", 0.2627, 0.2627, 0.2559]], "relaxed_in": "r²SCAN", "starting_structure": "a calculated one from the Alexandria database"}, "ground_state": {"method": "r²SCAN", "program": "dft", "energy_above_hull_meV_per_atom": 10, "magnetic_order": "antiferromagnetic"}, "notes_on_the_results": {"notes": ["It isn't an altermagnet, since a translation takes one spin's atoms to the other's, which makes the two spins' bands the same at every k-point. None of the orders that were searched is one.", "The remaining notes are on the crystal's structure and ground state.", "The crystal lies 10 meV per atom above another structure of this formula, one from the Materials Project in space group I-4.", "Without a U, the gap in r²SCAN of a compound with moments on an open d shell can be several times too narrow."]}}